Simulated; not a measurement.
{"formula": "V2MoO8", "space_group": "Cmm2", "property": "Bader charges", "method": {"name": "r²SCAN+rVV10, with Bader's analysis of the density", "program": "our DFT code", "known_error": "In our tests on over 100 crystals, our DFT code's and VASP's mean charges of an element differed by 0.01 e in the median, and by about 0.3 e at most, in perchlorates, where our DFT code's match a calculation with all the electrons."}, "notes": ["Sites are numbered by element in the order of the structure's list, and are given only where an element's atoms differ by 0.05 e or more.", "A Bader charge is not an oxidation state: in a salt it's usually smaller, and in an alloy it also counts how the atoms share the space.", "Our own script averages the atoms' charges, and gives any maximum of the density on a bond between two like atoms of a non-metal or metalloid to those atoms.", "The remaining notes are on the crystal's structure and ground state.", "A real form can lie above another if it is made at high pressure or temperature. DFT can also misrank two forms, as r²SCAN puts rutile above anatase, and hcp Co above bcc.", "The gap in r²SCAN+rVV10 is typically 20 to 30% too narrow, by our tests."], "values": {"mean_charges_e": {"V": 2.32, "Mo": 2.92, "O": -0.95}, "charges_of_unlike_sites_e": {"O1": -0.86, "O2": -1.01, "O3": -1.0, "O4": -0.75, "O5": -1.09}, "mean_basin_volumes_Å3": {"V": 6.7, "Mo": 8.8, "O": 14.5}}, "structure": {"cell": {"a": 3.64, "b": 19.148, "c": 4.061}, "sites": [["V", "4e", 0, 0.1878, 0], ["Mo", "2a", 0, 0, 0.0236], ["O", "2a", 0, 0, 0.6059], ["O", "2b", 0, 0.5, 0.1215], ["O", "4e", 0, 0.0978, 0.0991], ["O", "4e", 0, 0.1869, 0.6099], ["O", "4e", 0, 0.291, 0.0839]], "relaxed_in": "r²SCAN+rVV10", "starting_structure": "a calculated one from the Materials Project"}, "ground_state": {"method": "r²SCAN+rVV10", "program": "our DFT code", "energy_above_hull_meV_per_atom": 44, "magnetic_order": "none"}, "notes_on_the_results": {"notes": ["The basins leave out 3% of the cell, where the density is under 0.001 electrons per bohr³.", "The remaining notes are on the crystal's structure and ground state.", "Another structure of this formula, one from the Materials Project in space group Cm, lies 17 meV per atom below the crystal."]}, "run_times": {"this_property": ["Our DFT code, r²SCAN+rVV10 single point with Bader charges (11 atoms, 320 k-points): 19 s on 4 vCPUs (AMD EPYC)."]}}